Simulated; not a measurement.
{"formula": "VNiPd", "space_group": "Pmmn", "property": "orbital make-up of the electronic states", "method": {"name": "r²SCAN, with Löwdin's projections of the states", "program": "our DFT code", "known_error": "In our tests on 61 crystals, our DFT code and VASP agreed within 0.05 eV on a centre and 1 point on a share nine times in ten, but another choice of orbitals often changes a share by 10 to 60% of itself, and typically moves a centre by 0.1 eV, or by 0.3 for an early metal's d and 0.7 for a metal's p."}, "notes": ["Our DFT code projects the states on free atoms' orbitals, made orthogonal by Löwdin's method, and our own script averages over energy, so counts and shares are approximate.", "A shell's centre is the mean energy of the middle 80% of its filled states, over all its element's atoms, and its marks are the means around their 10% and 90% points. Its count includes its share of the bonds, so a formally empty shell has one too.", "Energies are from the Fermi level, and states are counted down to −12 eV, or −17 for V 3d. A shell may have gaps between its marks, so its centre is a mean and needn't be a level. Weight in a distant band can pull a mark far out, and the centre too.", "Densities of states are of both spins, and are converged to about 5%, except beside narrow peaks and in dips. Those at the Fermi level are averaged over about 0.1 eV, so beside a steep edge they take in its tail.", "The rest of the states lies in shells that aren't named, such as most elements' outer s, or in no orbital, as between the atoms. Most metals' empty p shells aren't projected on, so their neighbours' counts and shares take in part of that weight."], "caution": "The crystal's structure or ground state is in some doubt; see the notes after the results.", "structure": {"origin_choice": 2, "cell": {"a": 2.697, "b": 3.523, "c": 8.069}, "sites": [["V", "2a", 0.25, 0.25, 0.2257], ["Ni", "2a", 0.25, 0.25, 0.9278], ["Pd", "2a", 0.25, 0.25, 0.6036]], "relaxed_in": "r²SCAN", "starting_structure": "a calculated one from the Open Quantum Materials Database"}, "values": {"filled_shells": {"V 3d": {"electrons_per_atom": 3.9, "centre_eV": -2.15, "lower_mark_eV": -4.7, "upper_mark_eV": -0.3}, "Ni 3d": {"electrons_per_atom": 8.8, "centre_eV": -2.21, "lower_mark_eV": -3.9, "upper_mark_eV": -0.8}, "Pd 4d": {"electrons_per_atom": 9.2, "centre_eV": -3.63, "lower_mark_eV": -5.3, "upper_mark_eV": -1.6}}, "states_at_the_fermi_level_per_eV_per_atom": 0.68, "mean_states_per_eV_per_atom_in_ranges_from_the_fermi_level": {"−1.5 to 0 eV": 1.23, "−0.3 to 0 eV": 0.73, "0 to 0.3 eV": 0.67, "0 to 1.5 eV": 1.1}, "shares_at_the_fermi_level_percent": {"V 3d": 52, "Ni 3d": 22, "Pd 4d": 12, "the rest": 14}, "states_at_the_fermi_level_per_eV_per_atom_of_its_element": {"V 3d": 1.07, "Ni 3d": 0.44, "Pd 4d": 0.25}}, "ground_state": {"method": "r²SCAN", "program": "our DFT code", "energy_above_hull_meV_per_atom": 37, "magnetic_order": "antiferromagnetic"}, "notes_on_the_results": {"notes": ["Within 1.5 eV of the Fermi level the density of states, per eV and atom and averaged over about 0.1 eV, is highest (1.83) at −1.25 eV. Within 1.5 eV of the Fermi level it is lowest (0.67) at +0.15 eV.", "The remaining notes are on the crystal's structure and ground state.", "Only some starts reach its moments, and DFT often gives such a metal moments that the real one lacks, so this one's may not be real.", "In its magnetic order, a distortion shifts atoms by up to 0.01 Å, which is averaged out in the structure that is given."]}, "run_times": {"this_property": ["Our DFT code, r²SCAN single point with density of states (24 atoms, 180 k-points, 968-point k-mesh for the density of states, spin-polarised): 11 min on 16 vCPUs (Intel Xeon)."]}}